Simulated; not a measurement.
{"formula": "CsPaGeO5", "space_group": "C2/c", "property": "orbital make-up of the electronic states", "method": {"name": "r²SCAN, with Löwdin's projections of the states", "program": "our DFT code", "known_error": "In our tests on 61 crystals, our DFT code and VASP agreed within 0.05 eV on a centre and 1 point on a share nine times in ten, but another choice of orbitals often changes a share by 10 to 60% of itself, and typically moves a centre by 0.1 eV, or by 0.3 for an early metal's d and 0.7 for a metal's p."}, "notes": ["Our DFT code projects the states on free atoms' orbitals, made orthogonal by Löwdin's method, and our own script averages over energy, so counts and shares are approximate.", "A shell's centre is the mean energy of the middle 80% of its filled states, over all its element's atoms, and its marks are the means around their 10% and 90% points. Its count includes its share of the bonds, so a formally empty shell has one too.", "What a shell has below the lowest energy that is counted, as in the 2s bands of N, O and F, is left out, so its count can be short.", "Energies are from the valence-band top, and states are counted down to −12 eV, or −17 for Cs 5p and Ge 4s. A shell may have gaps between its marks, so its centre is a mean and needn't be a level. Weight in a distant band can pull a mark far out, and the centre too.", "In reality the 5f states of Pa are much changed by spin–orbit coupling and by correlation, which are left out, so their figures are only a rough guide.", "The shares of the highest filled and the lowest empty state are means over any states that are degenerate with them. Those within 0.3 eV can differ, since a flatter band nearby can outweigh that state.", "The rest of the states lies in shells that aren't named, such as most elements' outer s, or in no orbital, as between the atoms. Most metals' empty p shells aren't projected on, so their neighbours' counts and shares take in part of that weight.", "The empty d shell of Cs isn't projected on, so the other atoms' shares take in part of that weight.", "The d shell of Pa is wide enough to take in part of the neighbours' states, so its weight in the filled states can be too high.", "These states are calculated without spin–orbit coupling, which would split Cs 5p.", "The remaining notes are on the crystal's structure and ground state.", "Few compounds of Pa have been made, so a missing competing phase is likelier than usual.", "Where empty 5f levels set the gap, that in r²SCAN can be far narrower than a hybrid functional's, and we haven't tested it against measurement.", "With spin–orbit coupling a gap in r²SCAN is usually too narrow, so it needn't be nearer the real one than the gap without."], "structure": {"cell": {"a": 7.624, "b": 10.109, "c": 8.166, "beta": 116.22}, "sites": [["Cs", "4e", 0, 0.3353, 0.25], ["Pa", "4a", 0, 0, 0], ["Ge", "4e", 0, 0.693, 0.25], ["O", "4e", 0, 0.0528, 0.25], ["O", "8f", 0.0714, 0.2017, 0.6161], ["O", "8f", 0.1989, 0.4113, 0.883]], "relaxed_in": "r²SCAN", "starting_structure": "a calculated one from the Alexandria database"}, "values": {"filled_shells": {"Cs 5p": {"electrons_per_atom": 5.9, "centre_eV": -5.86, "lower_mark_eV": -6.2, "upper_mark_eV": -3.7}, "Pa 6d": {"electrons_per_atom": 1.6, "centre_eV": -2.98, "lower_mark_eV": -5.7, "upper_mark_eV": -1.3}, "Pa 5f": {"electrons_per_atom": 1.5, "centre_eV": -1.71, "lower_mark_eV": -3.6, "upper_mark_eV": -0.6}, "Ge 4s": {"electrons_per_atom": 0.6, "centre_eV": -6.73, "lower_mark_eV": -12.4, "upper_mark_eV": -5.5}, "Ge 4p": {"electrons_per_atom": 1.0, "centre_eV": -3.47, "lower_mark_eV": -4.6, "upper_mark_eV": -2.0}, "O 2p": {"electrons_per_atom": 4.8, "centre_eV": -1.8, "lower_mark_eV": -4.5, "upper_mark_eV": -0.4}}, "shares_within_0.3_eV_of_the_valence_band_top_percent": {"O 2p": 89, "Pa 5f": 4, "the rest": 7}, "shares_within_0.3_eV_of_the_conduction_band_bottom_percent": {"Pa 5f": 98, "O 2p": 1, "the rest": 1}, "shares_of_the_highest_filled_state_percent": {"O 2p": 81, "Pa 5f": 9, "the rest": 9}, "shares_of_the_lowest_empty_state_percent": {"Pa 5f": 99, "the rest": 1}}, "ground_state": {"method": "r²SCAN", "program": "our DFT code", "energy_above_hull_meV_per_atom": 37, "magnetic_order": "none"}, "notes_on_the_results": {"notes": ["The highest energy at which Cs 5p holds most of the states is −5.61 eV, with no empty range between that and the next filled states."]}, "run_times": {"this_property": ["Our DFT code, r²SCAN single point with density of states (16 atoms, 100 k-points, 800-point k-mesh for the density of states): 43 s on 16 vCPUs (Intel Xeon)."]}}